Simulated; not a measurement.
{"formula": "ZrNI", "space_group": "R-3m", "property": "refractive index and optical absorption", "method": {"name": "r²SCAN+rVV10 by independent particles, moved to HSE06's gap, without excitons, local fields, phonons or spin–orbit coupling", "program": "dft", "known_error": "In our tests on 54 crystals with direct gaps over 1.2 eV, it missed the refractive index measured below the gap by 3% on average, while Abbe numbers were about a quarter too high, and absorption near the edge was often only half the measured."}, "notes": ["Local fields would lower the index and the absorption most for light polarised perpendicular to its layers. In our tests on four layered semiconductors, that index less the one within the layers was 0.2 to 0.6 too high, so a large birefringence may be half the real one, and a small one many times too small or of the wrong sign. If p, d or f levels of I form a band edge, spin–orbit coupling mixes them, which can brighten a weak or forbidden transition, though not one that parity forbids.", "The onsets share the error of HSE06's gap. In our tests on 150 semiconductors to which it gave 1 to 4 eV, HSE06 missed the measured gap by 0.3 eV on average, and was up to about 1 eV too narrow in ionic ones.", "Coordinates of k are in the reciprocal axes of the conventional cell.", "The remaining notes are on the crystal's structure and ground state.", "A real form can lie above another if it is made at high pressure or temperature. DFT can also misrank two forms, as r²SCAN puts rutile above anatase, and hcp Co above bcc.", "With spin–orbit coupling a gap in r²SCAN+rVV10 is usually too narrow, so it needn't be nearer the real one than the gap without."], "caution": "Some of these results are doubtful; see the notes after them.", "structure": {"cell": {"a": 3.724, "c": 31.555}, "sites": [["Zr", "6c", 0, 0, 0.207], ["N", "6c", 0, 0, 0.1392], ["I", "6c", 0, 0, 0.3899]], "relaxed_in": "r²SCAN+rVV10", "starting_structure": "a calculated one from the Materials Project"}, "values": {"refractive_index_at_long_wavelengths": 2.61, "electronic_permittivity": 6.84, "refractive_index_at_589_nm": 2.79, "refractive_index_at_589_nm_by_polarisation": {"across c": 2.79, "along c": 2.78}, "birefringence_at_long_wavelengths": 0.02, "birefringence_at_589_nm": 0.013, "abbe_number": null, "onset_of_direct_absorption_at_1_per_μm_eV": 2.88, "onset_above_band_gap_eV": 1.4, "onset_of_direct_absorption_at_10_per_μm_eV": 3.12, "direct_absorption_at_589_nm_per_μm": 0, "efficiency_of_an_ideal_solar_cell_0.5_μm_thick_by_direct_absorption_percent": 2.9}, "ground_state": {"method": "r²SCAN+rVV10", "program": "dft", "energy_above_hull_meV_per_atom": 13, "magnetic_order": "none"}, "notes_on_the_results": {"notes": ["Every transition is moved up by 0.59 eV, which makes the least direct gap 2.75 eV, as in HSE06. The band gap in HSE06 is 1.48 eV, and without phonons nothing is absorbed between the two.", "The transition across r²SCAN+rVV10's least direct gap, at the zone-boundary point k = (0, 0, 1.5), is forbidden or nearly so: its Kane energy 2|p|²/m is under 0.01 eV. The first transition at that point whose mean Kane energy is 1 eV or more lies 0.26 eV higher.", "The polarisations' onsets lie close together: their spread, from where one reaches 1 per μm to where all do, is 0.02 eV.", "Up to 10 eV, the mean ε₂, smoothed, has peaks of 10 at 5.8 eV and 10 at 7.3 eV.", "The mean index rises by 0.1719 from 656 to 486 nm, for an Abbe number of 10.4, which doesn't count, since the crystal absorbs at or near those wavelengths.", "Sunlight (AM1.5G) offers 29.6 mA/cm² above the band gap of 1.48 eV, of which a film 500 nm thick on a mirror, with no reflection at its front, absorbs 2.8 by direct transitions. With only the radiative loss of a perfect absorber with that gap, a film's efficiency would be 2.9%. With so indirect a gap a real film also absorbs with a phonon's help, as silicon does, and could be far more efficient.", "Spin–orbit coupling, which is left out, narrows the least direct gap by 0.44 eV, and may move the onsets by as much. A solar cell's efficiency could be far from this one.", "The remaining notes are on the crystal's structure and ground state.", "The crystal lies 13 meV per atom above another structure of this formula, one from the Materials Project in space group Pmmn.", "At its size, the gap in r²SCAN+rVV10 is typically 20 to 40% too narrow, by our tests, and can be under half the real one."]}, "run_times": {"this_property": ["HSE06 single point with band energies (6 atoms, 128 k-points, bands at 1 k-point): 17 s on 16 vCPUs (AMD EPYC).", "r²SCAN+rVV10 single point with independent-particle optics, 2 runs (6 atoms, 338 k-points): 13 s (1 k-point for the optics, 21 empty bands) and 1.7 min (35 empty bands) on 4 vCPUs (AMD EPYC).", "Together these used 12 vCPU-minutes."]}}